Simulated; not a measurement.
{"formula": "FeRuTe4", "space_group": "P2/m", "property": "band gap under pressure", "method": {"name": "r²SCAN, from cells of slightly less and more volume with the shape and atoms relaxed, at 0 K", "program": "dft", "known_error": "In our tests of r²SCAN on nine mostly stiff crystals without moments, the gap's dE/d ln V was on average 1.0 eV from the measured one and its dE/dP 7 meV per GPa, though a soft crystal's error per GPa can be many times that."}, "notes": ["The slopes leave out spin–orbit coupling, which can change them."], "caution": "Some of these results are doubtful; see the notes after them.", "structure": {"cell": {"a": 5.299, "b": 3.96, "c": 6.347, "beta": 90.15}, "sites": [["Fe", "1a", 0, 0, 0], ["Ru", "1h", 0.5, 0.5, 0.5], ["Te", "2m", 0.2161, 0, 0.3603], ["Te", "2n", 0.2732, 0.5, 0.8695]], "relaxed_in": "r²SCAN", "starting_structure": "a calculated one from the Open Quantum Materials Database"}, "values": {"gap_slope_with_pressure_meV_per_GPa": -4.3, "gap_slope_with_log_volume_eV": 0.45, "least_direct_gap_slope_with_log_volume_eV": -0.56, "hydrostatic_bulk_modulus_GPa": 105}, "ground_state": {"method": "r²SCAN", "program": "dft", "energy_above_hull_meV_per_atom": 20, "band_gap_eV": 0.43, "band_gap_with_spin_orbit_eV": 0.4, "magnetic_order": "none"}, "notes_on_the_results": {"notes": ["With 2% less and more volume (steps of 0.02 in ln V), and the shape and atoms relaxed, the pressure changes by +2.20 and −1.99 GPa, which is a bulk modulus of 105 GPa. Each 1% of volume changes a by 0.35%, b by 0.34% and c by 0.31%, and the angles too.", "The r²SCAN gap changes by −9 meV when squeezed and by +9 meV when stretched, so dE/d ln V is 0.45 eV and dE/dP is −4.3 meV per GPa.", "The least direct gap changes by +11 meV when squeezed and by −11 meV when stretched, so its dE/d ln V is −0.56 eV and its dE/dP is 5.4 meV per GPa.", "A slope of under 1 eV in the volume is within the method's error, so even its sign is unsure.", "The remaining notes are on the crystal's structure and ground state.", "In r²SCAN, a gap as narrow as this crystal's is often half the real one, or less."]}, "run_times": {"this_property": ["r²SCAN relaxation in a fixed cell, 7 runs (6 atoms, 280 k-points): from 8 s (1 step) to 22 s (4 steps) on 16 vCPUs (AMD EPYC), summing to 86 s.", "r²SCAN single point with band energies, 3 runs (6 atoms, bands at 70 k-points): from 14 s (168 k-points) to 16 s (160 k-points) on 4 vCPUs (AMD EPYC), summing to 45 s.", "Together these used 26 vCPU-minutes."]}}